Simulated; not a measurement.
{"formula": "YTiSi", "space_group": "P4/nmm", "property": "magnetic moments under pressure", "method": {"name": "r²SCAN, from cells of slightly less and more volume with the shape and atoms relaxed, at 0 K", "program": "dft", "known_error": "In our tests of r²SCAN on three strongly magnetic metals, the net moment's fall with pressure was within 12% of the measured one in two of them, but three times too small in YFe₂, and in 29 crystals whose d ln m/d ln V was 1 or more, another meta-GGA found no magnetic order in half, and typically differed by a factor of two in the rest."}, "notes": ["The remaining notes are on the crystal's structure and ground state.", "r²SCAN can give a metal moments that are too large, or that the real one lacks, and can choose the wrong order."], "values": {"log_moment_slope_with_log_volume": 0.49, "hydrostatic_bulk_modulus_GPa": 93.5}, "structure": {"origin_choice": 2, "cell": {"a": 4.021, "c": 7.678}, "sites": [["Y", "2c", 0.25, 0.25, 0.3485], ["Ti", "2a", 0.75, 0.25, 0], ["Si", "2c", 0.25, 0.25, 0.7645]], "relaxed_in": "r²SCAN", "starting_structure": "a calculated one from the Materials Project"}, "ground_state": {"method": "r²SCAN", "program": "dft", "energy_above_hull_meV_per_atom": 0, "magnetic_order": "ferromagnetic"}, "notes_on_the_results": {"notes": ["With 2% less and more volume (steps of 0.02 in ln V), and the shape and atoms relaxed, in the same magnetic order, the pressure changes by +1.95 and −1.79 GPa, which is a bulk modulus of 93.5 GPa. Each 1% of volume changes a by 0.32% and c by 0.36%.", "The integral of the spin density's size, which is 0.47 μB per atom, changes by −1.02% when squeezed and by +0.94% when stretched, so d ln m/d ln V is 0.49. The net moment changes by −0.006 and +0.005 μB per formula unit."]}, "run_times": {"this_property": ["r²SCAN relaxation in a fixed cell, 5 runs (6 atoms, 720 k-points, spin-polarised): from 21 s to 45 s (both of those: 3 steps) on 16 vCPUs, summing to 2.7 min."]}}